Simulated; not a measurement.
{"material": "amorphous SiO₂/largely crystalline HfO₂ with an oxide layer of 75% La and 25% Hg", "family": "dipole layers between amorphous silica and largely crystalline hafnia", "design": {"dopant": "La", "codopant": "Hg", "share": 25}, "added_cations_1e14_per_cm2": {"Hg": 1.81, "La": 5.44}, "method": "Learned potentials made this structure. NEP89 quenched the two films, and PET-MAD relaxed them, and then, with every mass set to 25 u, melted the middle of the stack at 5000 K, held it at 3200 K for 4.5 ps, cooled it to 1400 K in 9 ps and then to 100 K, and relaxed it. r²SCAN at 500 eV (PAW, Γ point, dipole correction) then relaxed it for up to 12 steps, towards 0.12 eV/Å. Atoms tagged 0 stayed where the potentials put them, and those tagged 2 moved as one body. The undoped stacks' and crystalline oxides' values were calculated beforehand in the DFT code, with the same PAW files. A threshold shift is the vacuum step of a blank, which is the same stack with a layer of HfO₂, less this stack's.", "check_against_measurements": "This method missed its check: for six elements, differences between mean shifts were 0.32 V off, where 0.25 was allowed and predicting no change gives 0.44. That supports a large change's direction, and not its size. The other quantities are unchecked. No measured shift was compared for Hg.", "limits": "There is no silicon channel, gate metal or fixed charge, and the layer was put at the interface by hand. The potentials have no explicit long-range electrostatics. PET-MAD's energies favour large dipoles more than r²SCAN's do, so it probably exaggerates differences between layers. The slab's free faces can set its gap. The melt's height is fixed by an assumed volume for each oxide, which the added thickness mostly repeats.", "note": "This is one small glass. Its step scatters from glass to glass by 0.6 to 1.2 V, depending on the layer, so only the mean of many is a prediction. A state's shares are as the DFT code divides it among the atoms, and another division would give other shares.", "zero_of_the_shifts": "The blank only adds HfO₂ to HfO₂, which should shift nothing, yet its vacuum step lies 0.26 ± 0.05 V from that of the stack with no layer, for an unknown cause. So the zero of these shifts is unsure by about that much, and those from the blank were mostly more negative than the measured ones.", "threshold_shift_of_all_cells_V": {"mean": -0.756, "standard_error": 0.068, "cells": 102, "mean_from_the_stack_with_no_layer": -0.483}, "r2SCAN": {"vacuum_step_hafnia_less_silica_eV": -0.778, "slab_gap_eV": 3.287, "highest_filled_state_shares": {"Si": 0.0, "O": 0.94, "Hf": 0.03, "Hg": 0.01, "La": 0.01}, "lowest_empty_state_shares": {"Si": 0.04, "O": 0.51, "Hf": 0.04, "Hg": 0.38, "La": 0.03}, "threshold_shift_V": 0.157, "largest_force_left_eV_per_angstrom": 1.45, "dopants": {"Hg": {"effective_coordination_number": 2.36, "oxygen_bond_angstrom": 2.115, "share_of_its_oxygens_on_Si": 0.6, "share_of_its_oxygens_on_Hf": 0.4}, "La": {"effective_coordination_number": 5.94, "oxygen_bond_angstrom": 2.466, "share_of_its_oxygens_on_Si": 0.5, "share_of_its_oxygens_on_Hf": 0.56}}, "Si_O_Si_bridges": 41, "oxygens_on_one_Si": 14, "O_O_bonds": 0}, "structure_from_the_learned_potentials": {"cell_angstrom": [10.5, 10.5, 30.0], "elements": "Si O O Si Si O O O O Si O O O Si O Si O Si O O O O Si O Si Si Si Si O O Si O O O Si Si Si Si O O O O Si O O O Si O O O O O O O O Si O O O O O O O O O Si O Si O Si O Si O O O Hf O O Hf O Hf Hf Hf O O Hf Hf O Hf O O O Hf O Hf O O O O O Hf Hf O O Hf O Hf O O O O O O Hf Hf O O Hf O O O O O Hf O Hf O O O Hf O Hf O O O Hf Hf O O Hf O O O O Hg O O O O La O O O La La O O O La Hg O La La", "tags": "0111101011101010110111000111001100110100100001010011111111011110001000012122112121212112222112111121222122111121111221221211222222122112121121211111111111111111111", "positions_angstrom": [[6.169, 8.598, 8.78], [0.268, 10.386, 12.128], [9.572, 3.053, 10.175], [9.376, 9.944, 11.379], [8.723, 3.452, 11.556], [3.147, 6.063, 7.021], [2.785, 7.521, 11.676], [7.966, 6.501, 6.278], [5.34, 8.24, 10.096], [7.38, 9.299, 13.957], [9.556, 4.455, 12.522], [3.481, 0.656, 8.441], [7.3, 4.143, 11.208], [1.668, 5.991, 7.711], [8.473, 8.578, 14.91], [1.436, 3.488, 6.412], [0.51, 6.244, 11.438], [1.633, 0.523, 12.818], [7.749, 8.847, 8.972], [4.931, 0.934, 16.572], [5.067, 0.966, 10.486], [6.109, 8.476, 13.575], [9.06, 3.06, 6.758], [9.16, 4.525, 7.402], [2.323, 1.757, 8.628], [0.132, 5.609, 12.887], [3.809, 4.044, 10.477], [1.981, 6.454, 10.807], [2.502, 4.258, 5.399], [5.231, 5.897, 5.621], [8.466, 7.598, 9.763], [8.477, 2.137, 12.439], [0.892, 1.212, 9.15], [1.892, 6.64, 9.191], [6.323, 5.46, 11.065], [6.339, 0.177, 16.45], [6.396, 6.218, 6.765], [2.018, 9.317, 15.1], [6.425, 4.864, 7.702], [9.197, 1.808, 7.791], [9.866, 6.804, 13.701], [5.918, 7.503, 7.621], [6.14, 3.351, 7.125], [2.119, 2.193, 7.076], [5.834, 2.175, 8.195], [3.089, 2.982, 9.449], [3.899, 4.96, 6.048], [1.096, 1.656, 13.827], [10.445, 3.09, 5.817], [4.702, 3.563, 6.376], [0.39, 9.109, 14.85], [2.736, 0.947, 11.676], [2.685, 5.009, 11.06], [5.037, 0.974, 13.06], [5.122, 4.883, 10.024], [4.274, 1.549, 11.796], [4.249, 3.153, 11.768], [9.16, 0.493, 10.155], [7.493, 2.953, 6.243], [5.538, 5.922, 12.39], [7.398, 6.591, 10.479], [8.257, 9.905, 12.64], [2.474, 9.849, 13.594], [9.209, 6.753, 8.609], [0.376, 6.528, 6.791], [5.028, 0.92, 8.859], [9.407, 8.418, 10.82], [9.854, 1.72, 9.274], [5.696, 10.062, 8.359], [9.309, 6.097, 7.161], [1.32, 4.409, 7.772], [9.903, 7.804, 14.968], [7.491, 10.06, 22.783], [4.66, 0.296, 19.364], [2.238, 2.324, 24.549], [5.742, 3.695, 23.074], [7.719, 7.922, 18.561], [6.309, 3.482, 16.862], [3.993, 6.279, 24.176], [7.455, 2.641, 19.439], [2.241, 3.694, 23.076], [4.361, 3.966, 16.827], [9.24, 8.946, 23.076], [8.229, 4.827, 18.4], [5.744, 5.134, 24.6], [7.628, 4.463, 20.302], [0.452, 9.694, 20.012], [7.49, 7.534, 22.592], [0.493, 6.281, 24.176], [0.488, 7.533, 22.592], [9.241, 7.575, 24.549], [5.962, 8.985, 20.936], [0.368, 2.387, 19.907], [5.743, 10.384, 24.599], [3.267, 0.63, 17.767], [1.696, 3.816, 20.777], [9.13, 9.011, 20.99], [9.081, 6.274, 20.399], [2.238, 7.574, 24.551], [9.633, 0.834, 20.241], [2.24, 8.945, 23.078], [7.493, 6.28, 24.176], [3.986, 7.533, 22.593], [9.172, 2.948, 15.696], [0.491, 1.031, 24.174], [0.491, 10.058, 22.786], [8.141, 2.904, 17.492], [6.39, 6.138, 20.356], [10.194, 2.811, 18.136], [4.67, 7.361, 19.01], [0.487, 2.282, 22.59], [2.17, 0.016, 16.157], [1.554, 0.842, 19.281], [0.69, 5.582, 20.616], [7.631, 7.706, 20.527], [9.241, 10.384, 24.6], [3.985, 2.282, 22.59], [6.067, 7.288, 17.339], [0.493, 4.81, 22.787], [2.242, 10.383, 24.6], [2.491, 6.388, 20.424], [5.738, 2.325, 24.545], [2.891, 9.16, 18.359], [3.995, 9.058, 20.019], [2.244, 5.132, 24.601], [3.992, 1.031, 24.174], [9.238, 2.325, 24.545], [3.992, 4.809, 22.786], [5.739, 7.575, 24.548], [9.242, 3.696, 23.074], [4.896, 6.048, 16.305], [7.492, 1.032, 24.172], [3.99, 10.058, 22.786], [9.456, 3.775, 20.967], [0.471, 5.564, 18.651], [5.741, 8.946, 23.075], [4.408, 5.535, 20.364], [7.487, 2.285, 22.589], [5.679, 3.932, 21.011], [9.273, 6.615, 18.018], [9.242, 5.134, 24.6], [4.109, 4.751, 18.691], [7.492, 4.811, 22.784], [2.177, 9.15, 20.98], [7.192, 4.972, 14.948], [2.455, 5.087, 16.36], [10.324, 7.004, 16.306], [1.331, 5.048, 13.792], [7.706, 6.458, 16.495], [9.302, 1.221, 14.266], [0.094, 8.255, 18.748], [2.896, 2.58, 17.349], [7.046, 0.165, 14.887], [1.186, 3.364, 15.908], [2.29, 6.936, 17.687], [2.725, 7.912, 15.403], [4.033, 3.741, 14.824], [6.004, 9.109, 16.712], [4.551, 8.915, 11.998], [6.028, 2.837, 13.903], [7.5, 0.864, 17.381], [7.217, 0.671, 20.298], [3.599, 5.824, 14.096]]}, "structure_after_r2SCAN": {"cell_angstrom": [10.5, 10.5, 30.0], "elements": "Si O O Si Si O O O O Si O O O Si O Si O Si O O O O Si O Si Si Si Si O O Si O O O Si Si Si Si O O O O Si O O O Si O O O O O O O O Si O O O O O O O O O Si O Si O Si O Si O O O Hf O O Hf O Hf Hf Hf O O Hf Hf O Hf O O O Hf O Hf O O O O O Hf Hf O O Hf O Hf O O O O O O Hf Hf O O Hf O O O O O Hf O Hf O O O Hf O Hf O O O Hf Hf O O Hf O O O O Hg O O O O La O O O La La O O O La Hg O La La", "tags": "0111101011101010110111000111001100110100100001010011111111011110001000012122112121212112222112111121222122111121111221221211222222122112121121211111111111111111111", "positions_angstrom": [[6.169, 8.598, 8.78], [0.235, 10.454, 12.01], [9.664, 2.931, 10.34], [9.406, 9.919, 11.223], [8.665, 3.374, 11.568], [3.147, 6.063, 7.021], [2.819, 7.377, 11.719], [7.966, 6.501, 6.278], [5.375, 8.222, 10.114], [7.43, 9.214, 13.674], [9.386, 4.478, 12.5], [3.481, 0.656, 8.441], [7.372, 4.02, 10.851], [1.668, 5.991, 7.711], [8.606, 8.709, 14.696], [1.436, 3.488, 6.412], [0.486, 6.098, 11.305], [1.621, 0.574, 12.648], [7.749, 8.847, 8.972], [5.246, 1.045, 16.372], [5.076, 0.925, 10.472], [6.253, 8.243, 13.314], [9.06, 3.06, 6.758], [9.16, 4.525, 7.402], [2.323, 1.757, 8.628], [0.063, 5.559, 12.774], [3.864, 4.04, 10.426], [1.985, 6.375, 10.788], [2.502, 4.258, 5.399], [5.231, 5.897, 5.621], [8.498, 7.609, 9.742], [8.127, 2.207, 12.602], [0.892, 1.212, 9.15], [1.892, 6.64, 9.191], [6.486, 5.374, 10.99], [6.55, 0.169, 16.089], [6.396, 6.218, 6.765], [2.15, 9.285, 14.843], [6.425, 4.864, 7.702], [9.197, 1.808, 7.791], [9.862, 6.873, 13.457], [5.918, 7.503, 7.621], [6.14, 3.351, 7.125], [2.119, 2.193, 7.076], [5.834, 2.175, 8.195], [3.152, 3.017, 9.368], [3.899, 4.96, 6.048], [1.114, 1.623, 13.743], [10.445, 3.09, 5.817], [4.702, 3.563, 6.376], [0.498, 9.142, 14.69], [2.646, 1.104, 11.498], [2.712, 4.939, 11.064], [4.844, 0.811, 12.98], [5.125, 5.032, 10.098], [4.231, 1.534, 11.737], [4.368, 3.128, 11.665], [9.104, 0.477, 10.048], [7.493, 2.953, 6.243], [6.002, 5.549, 12.557], [7.473, 6.599, 10.524], [8.24, 9.859, 12.382], [2.465, 9.842, 13.312], [9.209, 6.753, 8.609], [0.376, 6.528, 6.791], [5.028, 0.92, 8.859], [9.558, 8.4, 10.693], [9.854, 1.72, 9.274], [5.696, 10.062, 8.359], [9.309, 6.097, 7.161], [1.32, 4.409, 7.772], [10.004, 7.832, 14.744], [7.89, 9.831, 22.376], [4.956, 0.235, 19.077], [2.636, 2.096, 24.142], [6.14, 3.467, 22.666], [8.075, 7.759, 18.168], [6.694, 3.534, 16.149], [4.392, 6.051, 23.769], [7.755, 2.5, 18.941], [2.64, 3.466, 22.669], [4.672, 3.799, 16.431], [9.639, 8.718, 22.669], [8.53, 4.74, 17.977], [6.143, 4.906, 24.192], [7.987, 4.29, 19.896], [0.808, 9.516, 19.682], [7.889, 7.306, 22.185], [0.892, 6.052, 23.769], [0.887, 7.304, 22.184], [9.64, 7.347, 24.142], [6.368, 8.841, 20.524], [0.678, 2.219, 19.498], [6.142, 10.156, 24.192], [3.549, 0.555, 17.507], [2.031, 3.604, 20.328], [9.519, 8.813, 20.595], [9.456, 6.094, 19.98], [2.637, 7.346, 24.144], [9.964, 0.657, 19.858], [2.639, 8.716, 22.67], [7.892, 6.052, 23.768], [4.385, 7.304, 22.186], [9.46, 2.877, 15.296], [0.89, 0.803, 23.767], [0.89, 9.83, 22.378], [8.369, 2.919, 17.003], [6.771, 5.968, 19.984], [10.483, 2.658, 17.726], [5.018, 7.213, 18.697], [0.886, 2.054, 22.182], [2.432, -0.052, 15.894], [1.888, 0.676, 18.909], [1.059, 5.383, 20.211], [8.005, 7.544, 20.139], [9.64, 10.156, 24.192], [4.384, 2.054, 22.183], [6.327, 7.26, 17.039], [0.892, 4.582, 22.379], [2.641, 10.155, 24.193], [2.864, 6.15, 19.996], [6.137, 2.097, 24.138], [3.324, 9.03, 17.982], [4.386, 8.962, 19.675], [2.643, 4.904, 24.194], [4.39, 0.803, 23.767], [9.637, 2.097, 24.138], [4.39, 4.581, 22.379], [6.138, 7.347, 24.14], [9.64, 3.468, 22.666], [5.135, 6.096, 15.968], [7.891, 0.804, 23.765], [4.389, 9.83, 22.379], [9.806, 3.575, 20.546], [0.838, 5.386, 18.215], [6.14, 8.718, 22.668], [4.809, 5.348, 20.001], [7.886, 2.056, 22.182], [6.079, 3.724, 20.611], [9.629, 6.467, 17.667], [9.641, 4.906, 24.192], [4.65, 4.572, 18.294], [7.891, 4.583, 22.376], [2.559, 8.962, 20.581], [7.095, 5.708, 14.265], [2.898, 4.91, 15.907], [10.567, 6.958, 15.966], [1.259, 4.986, 13.67], [7.943, 6.41, 16.053], [9.397, 0.905, 14.336], [0.507, 8.066, 18.422], [3.171, 2.501, 16.997], [6.952, 0.087, 14.46], [1.304, 3.257, 15.725], [2.692, 6.805, 17.393], [2.855, 7.86, 15.033], [4.635, 3.664, 14.353], [6.241, 9.132, 16.507], [4.506, 9.003, 11.966], [6.335, 2.755, 13.596], [7.937, 0.84, 16.648], [7.585, 0.604, 20.071], [3.561, 5.751, 13.846]]}, "run_times": ["melt and quench of 2 cells with the learned potential PET-MAD, 64 runs (163 atoms): 2,840 to 6,545 s each on 4 vCPUs (AMD EPYC, Intel Xeon).", "r²SCAN relaxation, 112 runs (163 atoms): 130 to 1,193 s each on 16 vCPUs (AMD EPYC, Intel Xeon).", "HSE06 single point, 4 runs (163 atoms): 837 to 1,008 s each on 16 vCPUs (Intel Xeon)."]}